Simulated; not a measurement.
{"formula": "Cs2MgCdP2", "space_group": "P-4m2", "property": "refractive index and optical absorption", "method": {"name": "r²SCAN+rVV10 by independent particles, moved to HSE06's gap, without excitons, local fields, phonons or spin–orbit coupling", "program": "dft", "known_error": "In our tests on 54 crystals with direct gaps over 1.2 eV, it missed the refractive index measured below the gap by 3% on average, while Abbe numbers were about a quarter too high, and absorption near the edge was often only half the measured."}, "notes": ["The onsets share the error of HSE06's gap. In our tests on 150 semiconductors to which it gave 1 to 4 eV, HSE06 missed the measured gap by 0.3 eV on average, and was up to about 1 eV too narrow in ionic ones.", "The remaining notes are on the crystal's structure and ground state.", "The gap in r²SCAN+rVV10 is typically 20 to 30% too narrow, by our tests."], "caution": "Some of these results are doubtful; see the notes after them.", "structure": {"cell": {"a": 4.501, "c": 8.488}, "sites": [["Cs", "2g", 0, 0.5, 0.3577], ["Mg", "1a", 0, 0, 0], ["Cd", "1b", 0.5, 0.5, 0], ["P", "2g", 0, 0.5, 0.8286]], "relaxed_in": "r²SCAN+rVV10", "starting_structure": "a calculated one from the Open Quantum Materials Database"}, "values": {"refractive_index_at_long_wavelengths": 2.63, "electronic_permittivity": 6.93, "refractive_index_at_589_nm": 2.96, "refractive_index_at_589_nm_by_polarisation": {"across c": 3.01, "along c": 2.85}, "birefringence_at_long_wavelengths": 0.113, "birefringence_at_589_nm": 0.163, "abbe_number": null, "onset_of_direct_absorption_at_1_per_μm_eV": 1.8, "onset_above_band_gap_eV": 0.27, "onset_of_direct_absorption_at_10_per_μm_eV": 2.89, "direct_absorption_at_589_nm_per_μm": 1.4, "efficiency_of_an_ideal_solar_cell_0.5_μm_thick_by_direct_absorption_percent": 22.6}, "ground_state": {"method": "r²SCAN+rVV10", "program": "dft", "energy_above_hull_meV_per_atom": 0, "magnetic_order": "none"}, "notes_on_the_results": {"notes": ["Every transition is moved up by 0.41 eV, which makes the least direct gap 1.58 eV, as in HSE06. The band gap in HSE06 is 1.52 eV, and without phonons nothing is absorbed between the two.", "The transition across r²SCAN+rVV10's least direct gap, at Γ, is weak: its Kane energy 2|p|²/m is 0.55 eV, as a mean over polarisations (0.83 across c and 0.00 along c). That is summed over the 2 transitions within about 0.03 eV of the lowest. The first transition at that point whose mean Kane energy is 1 eV or more lies 0.70 eV higher.", "Some polarisation reaches 1 per μm at 1.66 eV, and at 2.57 eV all of them do, a spread of 0.91 eV. By axis, it is first reached at 1.66 eV across c and 2.57 eV along c.", "Up to 9 eV, the mean ε₂, smoothed by 0.1 eV, has a peak of 14 at 4.5 eV.", "Light of 589 nm lies above the direct gap, so the index there is the real part of a complex one, which we haven't tested and which can change fast with the wavelength. The mean index rises by 0.2376 from 656 to 486 nm, for an Abbe number of 8.3, which doesn't count, since the crystal absorbs at or near those wavelengths.", "Sunlight (AM1.5G) offers 28.3 mA/cm² above the band gap of 1.52 eV, of which a film 500 nm thick on a mirror, with no reflection at its front, absorbs 20.3 by direct transitions. With only the radiative loss of a perfect absorber with that gap, a film's efficiency would be 22.6%.", "The remaining notes are on the crystal's structure and ground state.", "The crystal's strongest bonds, judged by their lengths, formed layers before its relaxation, and now form a three-dimensional network."]}, "run_times": {"this_property": ["HSE06 single point with band energies (6 atoms, 108 k-points, bands at 1 k-point): 10 s on 16 vCPUs (AMD EPYC).", "r²SCAN+rVV10 single point with independent-particle optics (6 atoms, 100 k-points, 50-point k-mesh for the optics, 61 bands, k·p interpolation between the k-points): 47 s on 4 vCPUs (Intel Xeon).", "r²SCAN+rVV10 single point with independent-particle optics (6 atoms, 100 k-points, 1 k-point for the optics, 11 empty bands): 24 s on 4 vCPUs (Intel Xeon).", "Together these used 7.4 vCPU-minutes."]}}